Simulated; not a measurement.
{"formula": "GeV2I6", "space_group": "C2/m", "property": "band gap", "method": {"name": "HSE06, without phonons or spin–orbit coupling, but for the values that name the coupling", "program": "dft", "known_error": "In our tests on 44 magnetic insulators of 3d metals, HSE06 missed the measured gap, mostly an edge of absorption, by 0.7 eV on average, and was usually too wide."}, "notes": ["The least direct gap is taken within one spin.", "HSE06's band edges were sought on its k-mesh, at points where the ground state's bands lie at or near their edges, and where its own levels pointed to a narrower gap. So a place that symmetry doesn't fix is usually taken from those bands, and is only rough.", "Excitations within a partly filled d shell can absorb light far below this gap.", "That is with the moments along c, and is only an estimate, since a magnet's band edges may be other states in the two methods.", "Coordinates of k are in the reciprocal axes of the conventional cell.", "The remaining notes are on the crystal's structure and ground state.", "r²SCAN+U+rVV10 can choose the wrong magnetic order, or give one to a crystal that really has none."], "caution": "The crystal's structure or ground state is in some doubt; see the notes after the results.", "structure": {"cell": {"a": 15.392, "b": 4.137, "c": 9.883, "beta": 105.52}, "sites": [["Ge", "2a", 0, 0, 0], ["V", "4i", 0.3328, 0, 0.6655], ["I", "4i", 0.0341, 0, 0.3113], ["I", "4i", 0.3006, 0, 0.3661], ["I", "4i", 0.3565, 0, 0.9641]], "relaxed_in": "r²SCAN+U+rVV10 (U = 1 eV on V)", "starting_structure": "a calculated one from the Alexandria database"}, "values": {"band_gap_eV": 2.69, "gap_type": "indirect", "valence_top_at": "near k = (0.02, 0.21, −0.48)", "conduction_bottom_at": "zone-boundary point k = (1, 0, −0.5)", "least_direct_gap_eV": 2.74, "least_direct_gap_at": "zone-boundary point k = (1, 0, −0.5)", "band_gap_with_spin_orbit_eV": 2.63, "sizes_of_the_largest_moments_within_atomic_spheres_μB": {"V": 2.71}}, "ground_state": {"method": "r²SCAN+U+rVV10", "program": "dft", "energy_above_hull_meV_per_atom": 5, "band_gap_eV": 2.19, "band_gap_with_spin_orbit_eV": 2.13, "magnetic_order": "ferromagnetic", "kind_of_order_is_decided_in_this_method": false}, "notes_on_the_results": {"notes": ["Both edges belong to the majority spin.", "The gap with spin–orbit coupling is HSE06's, less the 0.06 eV that the coupling takes from the gap in r²SCAN+U+rVV10 on this structure.", "The remaining notes are on the crystal's structure and ground state.", "The magnetic order is undecided, since the lowest states are too close to rank with confidence.", "The gap depends on the order: in r²SCAN+U+rVV10 and on the same k-points, another state, with opposed spins and no net moment, has a gap that is 0.14 eV wider."]}, "run_times": {"this_property": ["HSE06 single point with band energies (9 atoms, 25 k-points, bands at 9 k-points, spin-polarised): 49 s on 16 vCPUs (Intel Xeon)."]}}